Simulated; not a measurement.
{"material": "amorphous SiO₂/largely crystalline HfO₂ with an oxide layer of 50% Sr and 50% Y", "family": "dipole layers between amorphous silica and largely crystalline hafnia", "design": {"dopant": "Sr", "codopant": "Y", "share": 50}, "added_cations_1e14_per_cm2": {"Sr": 3.63, "Y": 3.63}, "method": "Learned potentials made this structure. NEP89 quenched the two films, and PET-MAD relaxed them, and then, with every mass set to 25 u, melted the middle of the stack at 5000 K, held it at 3200 K for 4.5 ps, cooled it to 1400 K in 9 ps and then to 100 K, and relaxed it. r²SCAN at 500 eV (PAW, Γ point, dipole correction) then relaxed it for up to 12 steps, towards 0.12 eV/Å. Atoms tagged 0 stayed where the potentials put them, and those tagged 2 moved as one body. The undoped stacks' and crystalline oxides' values were calculated beforehand in the DFT code, with the same PAW files. A threshold shift is the vacuum step of a blank, which is the same stack with a layer of HfO₂, less this stack's.", "check_against_measurements": "This method missed its check: for six elements, differences between mean shifts were 0.32 V off, where 0.25 was allowed and predicting no change gives 0.44. That supports a large change's direction, and not its size. The other quantities are unchecked. Measured with Sr alone, in other stacks: the most negative of five caps of unknown dose (Kirsch et al., Applied Physics Letters, 2008), whose shifts were 0.25 to 0.6 V in size (Sivasubramani et al., VLSI Symposium 2007). Measured with Y alone, in other stacks: −0.14 V for 0.1 nm of its oxide, and −0.22 V for 0.7 nm (Zheng et al., IEEE Transactions on Electron Devices, 2022).", "limits": "There is no silicon channel, gate metal or fixed charge, and the layer was put at the interface by hand. The potentials have no explicit long-range electrostatics. PET-MAD's energies favour large dipoles more than r²SCAN's do, so it probably exaggerates differences between layers. The slab's free faces can set its gap. The melt's height is fixed by an assumed volume for each oxide, which the added thickness mostly repeats.", "note": "This is one small glass. Its step scatters from glass to glass by 0.6 to 1.2 V, depending on the layer, so only the mean of many is a prediction. A state's shares are as the DFT code divides it among the atoms, and another division would give other shares.", "zero_of_the_shifts": "The blank only adds HfO₂ to HfO₂, which should shift nothing, yet its vacuum step lies 0.26 ± 0.05 V from that of the stack with no layer, for an unknown cause. So the zero of these shifts is unsure by about that much, and those from the blank were mostly more negative than the measured ones.", "threshold_shift_of_all_cells_V": {"mean": -0.611, "standard_error": 0.078, "cells": 128, "mean_from_the_stack_with_no_layer": -0.346}, "r2SCAN": {"vacuum_step_hafnia_less_silica_eV": -0.687, "slab_gap_eV": 4.346, "highest_filled_state_shares": {"O": 0.95, "Si": 0.0, "Hf": 0.05, "Y": 0.0, "Sr": 0.0}, "lowest_empty_state_shares": {"O": 0.4, "Si": 0.0, "Hf": 0.6, "Y": 0.0, "Sr": 0.0}, "threshold_shift_V": -0.741, "largest_force_left_eV_per_angstrom": 0.101, "dopants": {"Sr": {"effective_coordination_number": 5.28, "oxygen_bond_angstrom": 2.586, "share_of_its_oxygens_on_Si": 0.9, "share_of_its_oxygens_on_Hf": 0.3}, "Y": {"effective_coordination_number": 5.15, "oxygen_bond_angstrom": 2.253, "share_of_its_oxygens_on_Si": 0.79, "share_of_its_oxygens_on_Hf": 0.37}}, "Si_O_Si_bridges": 37, "oxygens_on_one_Si": 22, "O_O_bonds": 0}, "structure_from_the_learned_potentials": {"cell_angstrom": [10.5, 10.5, 29.0], "elements": "O Si Si Si O O O Si O O O Si Si O Si O Si Si Si O Si O O Si O O O Si Si O O O O O Si O O Si O O Si O O O O Si O O Si O O O O Si O Si O O O Si Si O O Si O O O O O O O O O O O O O O O Hf O O O Hf O O O Hf O O Hf O Hf O O O O Hf O O O Hf O O Hf O O Hf Hf Hf O O O Hf O Hf O O O O O Hf Hf Hf Hf O O O Hf Hf O O Hf O O O Hf Hf Hf O Hf O O O O O Y O Sr Sr Sr Y O O Y O Sr O O O Y O", "tags": "001111000001101110010001101001100011101001111100110101001111100011011110122121111112121212212111211222211221211221212212121221111222122211212221111111111111111111", "positions_angstrom": [[3.377, 3.662, 5.827], [4.443, 4.417, 6.811], [7.298, 6.71, 8.944], [6.603, 9.659, 15.26], [8.724, 6.106, 15.316], [2.874, 7.452, 11.66], [4.053, 10.207, 8.276], [3.452, 9.07, 7.273], [10.32, 10.194, 5.641], [0.429, 7.787, 6.924], [9.6, 4.135, 7.139], [5.471, 1.245, 13.32], [5.598, 0.182, 8.61], [0.727, 4.237, 5.184], [0.681, 0.106, 15.718], [4.658, 0.578, 12.018], [1.883, 8.475, 10.976], [1.226, 7.245, 8.272], [0.24, 4.218, 8.257], [1.402, 4.304, 15.002], [5.361, 7.169, 6.756], [0.87, 9.965, 8.096], [9.397, 2.346, 5.15], [7.605, 5.148, 14.544], [0.426, 1.393, 10.058], [4.699, 8.564, 6.369], [9.939, 0.78, 13.011], [9.644, 3.925, 5.552], [10.428, 0.563, 8.771], [0.638, 9.074, 11.912], [6.857, 10.219, 7.622], [4.219, 6.012, 6.688], [7.773, 5.666, 7.783], [6.551, 6.678, 5.764], [3.231, 0.651, 11.232], [0.905, 9.672, 14.381], [10.396, 3.903, 9.776], [0.819, 9.331, 6.596], [9.661, 0.119, 16.277], [2.749, 7.837, 8.111], [1.814, 3.294, 6.03], [9.035, 10.409, 9.289], [4.28, 1.65, 14.349], [6.462, 2.467, 12.975], [7.72, 8.808, 18.156], [1.8, 5.576, 13.997], [6.019, 4.172, 6.418], [0.948, 5.666, 8.369], [0.717, 10.365, 12.905], [5.502, 1.783, 8.804], [9.992, 1.498, 7.518], [1.486, 6.564, 20.178], [1.41, 1.772, 5.62], [4.536, 2.886, 9.527], [2.364, 9.515, 6.145], [7.235, 5.285, 6.274], [2.723, 9.805, 10.496], [3.305, 1.958, 10.234], [0.957, 7.706, 9.825], [10.335, 2.687, 10.942], [7.697, 9.604, 8.938], [4.112, 3.984, 8.336], [5.928, 7.349, 8.283], [10.37, 1.303, 5.936], [8.218, 8.073, 8.963], [2.099, 0.732, 12.481], [1.483, 3.366, 7.628], [1.253, 1.605, 15.368], [6.375, 9.948, 9.897], [7.345, 6.032, 10.382], [5.174, 3.754, 10.679], [8.346, 4.826, 5.157], [7.355, 2.339, 17.812], [3.314, 5.348, 22.032], [10.313, 0.097, 22.029], [8.16, 1.142, 20.011], [6.813, 7.875, 21.842], [4.465, 3.938, 19.194], [1.442, 1.517, 20.275], [3.664, 8.785, 19.861], [3.362, 7.524, 18.361], [5.585, 9.142, 19.705], [1.666, 9.862, 16.812], [10.314, 3.874, 23.418], [1.574, 9.157, 19.929], [8.562, 2.58, 23.79], [10.278, 1.83, 18.307], [1.563, 1.21, 22.312], [3.344, 0.129, 18.942], [5.063, 7.832, 23.798], [3.314, 3.872, 23.415], [8.806, 2.699, 11.416], [5.065, 1.21, 22.312], [3.018, 4.834, 13.164], [10.336, 7.412, 17.641], [8.632, 7.024, 20.231], [3.312, 2.621, 21.829], [10.418, 3.245, 19.757], [5.129, 1.558, 20.216], [1.567, 5.02, 23.849], [3.313, 0.094, 22.026], [8.564, 6.466, 22.329], [1.563, 2.58, 23.783], [8.416, 3.898, 19.659], [8.485, 7.474, 16.83], [8.564, 10.277, 23.846], [10.314, 5.35, 22.037], [6.749, 7.553, 19.593], [10.313, 9.13, 23.425], [1.229, 0.26, 18.704], [2.264, 5.214, 17.458], [5.064, 2.579, 23.784], [10.306, 2.625, 21.831], [8.292, 4.083, 17.314], [5.064, 5.019, 23.848], [10.445, 7.902, 19.716], [10.305, 7.877, 21.843], [8.561, 7.834, 23.804], [2.376, 2.189, 17.746], [6.812, 2.623, 21.83], [0.632, 6.046, 13.008], [8.563, 1.213, 22.315], [6.84, 2.593, 19.751], [5.066, 6.462, 22.326], [6.815, 3.872, 23.417], [9.926, 9.787, 18.953], [4.987, 6.572, 20.171], [8.474, 4.305, 13.447], [8.427, 0.356, 17.956], [3.314, 9.128, 23.421], [6.816, 5.348, 22.034], [1.565, 10.275, 23.843], [0.939, 3.389, 16.764], [5.062, 10.275, 23.844], [1.561, 7.834, 23.796], [8.565, 5.021, 23.85], [3.114, 5.486, 19.242], [3.318, 2.35, 19.622], [6.814, 9.128, 23.424], [9.489, 3.132, 15.962], [1.564, 6.463, 22.326], [6.814, 0.095, 22.029], [3.311, 7.873, 21.841], [10.257, 4.434, 18.031], [5.126, 9.007, 15.27], [0.967, 3.135, 11.998], [2.378, 2.718, 13.696], [6.826, 0.163, 16.528], [1.978, 5.229, 10.997], [4.196, 0.471, 16.622], [4.513, 7.251, 13.562], [7.082, 4.198, 11.618], [7.823, 8.575, 15.152], [7.004, 4.215, 15.706], [8.547, 2.185, 13.939], [2.439, 6.812, 14.833], [9.181, 7.344, 13.108], [6.632, 5.975, 13.532], [1.842, 3.955, 19.855], [6.622, 0.178, 13.912], [1.897, 7.302, 16.821], [7.453, 6.145, 17.864]]}, "structure_after_r2SCAN": {"cell_angstrom": [10.5, 10.5, 29.0], "elements": "O Si Si Si O O O Si O O O Si Si O Si O Si Si Si O Si O O Si O O O Si Si O O O O O Si O O Si O O Si O O O O Si O O Si O O O O Si O Si O O O Si Si O O Si O O O O O O O O O O O O O O O Hf O O O Hf O O O Hf O O Hf O Hf O O O O Hf O O O Hf O O Hf O O Hf Hf Hf O O O Hf O Hf O O O O O Hf Hf Hf Hf O O O Hf Hf O O Hf O O O Hf Hf Hf O Hf O O O O O Y O Sr Sr Sr Y O O Y O Sr O O O Y O", "tags": "001111000001101110010001101001100011101001111100110101001111100011011110122121111112121212212111211222211221211221212212121221111222122211212221111111111111111111", "positions_angstrom": [[3.377, 3.662, 5.827], [4.443, 4.417, 6.811], [7.329, 6.758, 8.908], [6.222, 9.79, 15.17], [8.532, 6.297, 15.131], [2.812, 7.51, 11.627], [4.053, 10.207, 8.276], [3.452, 9.07, 7.273], [10.32, 10.194, 5.641], [0.429, 7.787, 6.924], [9.6, 4.135, 7.139], [5.285, 1.403, 13.259], [5.576, 0.199, 8.662], [0.727, 4.237, 5.184], [0.276, 0.262, 15.578], [4.516, 0.708, 11.954], [1.809, 8.527, 10.955], [1.226, 7.245, 8.272], [0.24, 4.218, 8.257], [1.054, 4.448, 14.863], [5.361, 7.169, 6.756], [0.87, 9.965, 8.096], [9.397, 2.346, 5.15], [7.449, 5.282, 14.399], [0.374, 1.421, 10.057], [4.699, 8.564, 6.369], [9.764, 0.877, 12.768], [9.644, 3.925, 5.552], [10.428, 0.563, 8.771], [0.533, 9.125, 11.833], [6.827, 10.318, 7.632], [4.219, 6.012, 6.688], [7.773, 5.666, 7.783], [6.551, 6.678, 5.764], [3.075, 0.734, 11.206], [0.572, 9.783, 14.287], [10.353, 3.918, 9.754], [0.819, 9.331, 6.596], [9.226, 0.33, 16.052], [2.749, 7.837, 8.111], [1.814, 3.294, 6.03], [9.026, 10.424, 9.284], [4.081, 1.818, 14.267], [6.315, 2.591, 12.922], [7.308, 8.925, 18.016], [1.524, 5.698, 13.874], [6.019, 4.172, 6.418], [0.948, 5.666, 8.369], [0.532, 10.444, 12.79], [5.451, 1.784, 8.94], [9.992, 1.498, 7.518], [1.056, 6.75, 20.019], [1.41, 1.772, 5.62], [4.45, 2.916, 9.565], [2.364, 9.515, 6.145], [7.235, 5.285, 6.274], [2.622, 9.872, 10.465], [3.16, 2.04, 10.199], [0.92, 7.726, 9.799], [10.212, 2.709, 10.917], [7.69, 9.642, 8.894], [4.112, 3.984, 8.336], [5.928, 7.349, 8.283], [10.37, 1.303, 5.936], [8.232, 8.122, 8.816], [1.951, 0.788, 12.456], [1.483, 3.366, 7.628], [0.867, 1.747, 15.207], [6.382, 9.907, 9.895], [7.422, 6.155, 10.374], [5.018, 3.848, 10.708], [8.346, 4.826, 5.157], [6.884, 2.513, 17.65], [2.865, 5.512, 21.871], [9.864, 0.261, 21.868], [7.668, 1.272, 19.83], [6.363, 8.039, 21.68], [4.036, 4.094, 19.006], [0.986, 1.718, 20.12], [3.19, 8.986, 19.723], [2.919, 7.727, 18.213], [5.119, 9.292, 19.57], [1.219, 10.029, 16.706], [9.864, 4.038, 23.256], [1.109, 9.358, 19.82], [8.113, 2.744, 23.628], [9.813, 1.994, 18.177], [1.114, 1.375, 22.15], [2.888, 0.316, 18.804], [4.613, 7.997, 23.636], [2.865, 4.037, 23.253], [8.664, 2.782, 11.306], [4.616, 1.374, 22.15], [2.813, 4.942, 13.156], [9.94, 7.585, 17.507], [8.192, 7.185, 20.077], [2.863, 2.786, 21.667], [10.005, 3.414, 19.622], [4.68, 1.721, 20.062], [1.118, 5.184, 23.687], [2.864, 0.259, 21.865], [8.114, 6.63, 22.168], [1.113, 2.744, 23.621], [7.986, 4.028, 19.514], [8.097, 7.601, 16.688], [8.114, 10.441, 23.684], [9.865, 5.514, 21.875], [6.307, 7.722, 19.443], [9.863, 9.294, 23.263], [0.77, 0.436, 18.569], [1.848, 5.402, 17.311], [4.614, 2.743, 23.622], [9.857, 2.79, 21.669], [7.89, 4.229, 17.211], [4.615, 5.183, 23.686], [10.008, 8.072, 19.564], [9.855, 8.041, 21.682], [8.111, 7.998, 23.642], [1.924, 2.366, 17.599], [6.363, 2.787, 21.668], [0.436, 6.123, 12.775], [8.114, 1.377, 22.153], [6.374, 2.762, 19.585], [4.616, 6.626, 22.164], [6.366, 4.036, 23.256], [9.481, 9.95, 18.778], [4.56, 6.698, 20.004], [8.332, 4.351, 13.39], [7.989, 0.526, 17.825], [2.864, 9.292, 23.26], [6.366, 5.512, 21.872], [1.115, 10.44, 23.681], [0.537, 3.588, 16.628], [4.613, 10.439, 23.682], [1.111, 7.998, 23.634], [8.116, 5.185, 23.688], [2.699, 5.668, 19.088], [2.879, 2.528, 19.471], [6.364, 9.292, 23.262], [9.109, 3.28, 15.852], [1.114, 6.627, 22.164], [6.365, 0.259, 21.868], [2.862, 8.037, 21.679], [9.852, 4.603, 17.91], [4.73, 9.18, 15.111], [0.825, 3.193, 11.974], [2.162, 2.834, 13.67], [6.384, 0.273, 16.464], [1.921, 5.26, 10.936], [3.798, 0.597, 16.503], [4.327, 7.225, 13.571], [6.98, 4.29, 11.562], [7.392, 8.671, 15.066], [6.694, 4.483, 15.56], [8.387, 2.229, 13.863], [2.104, 6.957, 14.707], [8.934, 7.365, 12.796], [6.538, 6.062, 13.283], [1.428, 4.145, 19.713], [6.397, 0.323, 13.866], [1.476, 7.49, 16.662], [7.074, 6.258, 17.691]]}, "run_times": ["melt and quench of 2 cells with the learned potential PET-MAD, 64 runs (162 atoms): 1,998 to 7,492 s each on 4 vCPUs (AMD EPYC, Intel Xeon).", "r²SCAN relaxation, 128 runs (162 atoms): 122 to 1,138 s each on 16 vCPUs (AMD EPYC, Intel Xeon).", "HSE06 single point, 4 runs (162 atoms): 464 to 1,174 s each on 16 vCPUs (AMD EPYC, Intel Xeon)."]}